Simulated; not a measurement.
{"film": "amorphous InGaZnO₄", "defect": "an oxygen vacancy", "method": "Plane-wave PAW DFT in VASP 6.6.1, with the potentials In_d, Ga_d_GW, Zn, O and H, at 450 eV, in a periodic amorphous cell of about 72 metal atoms, made self-consistent at the one k-point (¼, ¼, ¼). Each run begins with a rough one in PBEsol, which in a charged cell gives a BRMIX warning, as it starts from neutral atoms. Every run is a single point at a structure that r²SCAN relaxed in our DFT code, in a cell that a learned potential had quenched. A defect's structure is a minimum from a search about one site. It needn't be the lowest there, nor its charge the stable one. The cell has one defect for about 100 O, and a uniform background cancels any charge. Its O are matched to the perfect film's by the least movement, which also names any vacant site, and a distance from the defect is from the nearest of that site and its H. r²SCAN and LAK are meta-GGAs, and HSE06 is a screened hybrid. A shift is a core electron's binding energy, as XPS sees it, less its element's mean in the perfect cell. An initial-state shift has no hole, and is that of the depth of r²SCAN's 1s level, for the metals too. A shift with the hole comes from the cost in total energy of taking an electron from one atom's O 1s, In 3d, Ga 2p or Zn 2p shell and out of the cell, while the valence electrons relax, without spin, and the atoms and the other core electrons are held. That cost less the 1s level's depth is set against its mean over eight O, or two atoms of that metal, drawn at random from the perfect cell, and the difference is added to the initial-state shift. A defect's cell is aligned with the perfect one on the levels of the half of the atoms that lie furthest from the defect. The atoms described are any hydroxyl's O, the nearest metal to any H on metal and, where electrons are trapped, the nearby metal or pair of metals whose spheres gain most s electrons in r²SCAN. Beside an H, those must also match the metals that hold the electrons in our DFT code. If that leaves no O or no metal, the most changed one is added, which is that within 4 Å whose 1s level the defect moves most, up or down. In, Ga and Zn count as bonded to O within 2.65, 2.35 and 2.5 Å, and to H within 2.45, 2.2 and 2.25, and H to O within 1.3.", "film's_making": "The film is modelled by 8 cubic, periodic and stoichiometric cells of 168 atoms, with no surface and no hydrogen of their own. A learned potential cooled each from a melt, at 10 K/ps from 1,900 to 700 K, at no pressure. r²SCAN relaxed the cells to zero pressure, though a cube keeps a shear stress of about 1 GPa, and aged them: it put a vacancy (neutral, and +2) or a proton at each O, or a hydride beside each metal atom, relaxed, undid that and relaxed again, and kept any form that was over 0.04 eV lower with no O–O or metal–metal bond. A wider search can still find lower ones. A sputtered or ALD film isn't made so, and its structure may differ.", "known_errors": "An initial-state shift can have the wrong sign beside a defect: in our first 450 or so defects, r²SCAN's hole added 0.4 to 1.0 eV at a hydroxyl, and took 0.3 to 1.0 eV from a metal with trapped electrons, 0.2 ± 0.1 from a hydride's metal and 0.1 ± 0.2 from an O beside a vacancy. Beside a charged defect that was alone, with no free carriers, the shifts would be roughly 0.2 eV higher for each positive charge and lower for each negative one, which can be 100% of them, and that isn't added. The few drawn atoms leave the zero of the shifts with a hole unsure by about 0.04 eV, or 8% of a shift of 0.5 eV. In five defects' cells, a cutoff of 600 eV or four k-points moved r²SCAN's shifts by at most 0.01 eV, or 2% of their mean size. Between gases, such shifts were within about 5% of those of PySCF with all electrons, though each metal had only two or three gases. No larger cell was tried, and no second code has repeated a film.", "lab_check": "Against hydroxyls' measured O 1s shifts in eight crystalline hydroxides and oxyhydroxides, r²SCAN's were 14% (0.16 eV) off on average, mostly too small, which passes our bar of 25%. LAK's and HSE06's were 12% off. In amorphous InGaZnO₄, ZnGa₂O₄ and ZnAl₂O₄, seven separations of O 1s from a metal's line, less the same in that metal's own oxide, were 92% (0.23 eV) off in r²SCAN, which misses that bar, though the sources themselves scatter by 0.1 to 0.3 eV. The shifts of metal–metal bonds in GaSe and InSe had the right sign and were 33% too small, but are too few for a test. No shift at a vacancy or a hydride was checked.", "series": "XPS shifts: oxygen vacancies in amorphous InGaZnO₄", "cell": {"name": "cell 7, site 117", "atoms_with_no_defect": "In24 Ga24 Zn24 O96", "side_Å": 12.85, "film's_density_g/cm³": 5.84}, "charge": "0", "metals_about_the_vacant_site_in_the_perfect_film": "InGaZn", "atoms_within_4_Å_of_the_defect_or_described_below,_by_their_numbers_in_this_cell,_xyz_in_Å": "the vacant site: 0.00 0.00 0.00; In 2: -0.76 1.33 -0.52; Ga 42: -0.13 -0.04 1.68; Zn 68: 2.02 -0.31 -0.92; O 154: 1.22 -2.05 -1.29; O 133: -0.39 1.32 -2.56; O 88: 1.13 0.93 2.57; Zn 69: -0.62 -2.61 -1.30; O 79: 0.24 -1.73 2.49; O 103: -1.77 0.51 2.45; O 82: 3.05 0.71 0.26; O 96: -2.94 1.10 -0.43; O 89: -1.67 -1.48 -2.47; O 87: -1.20 3.09 0.68; O 155: 2.21 0.15 -2.77; Ga 37: 2.71 1.53 1.83; Zn 64: -0.72 -0.23 -3.73; In 6: -3.44 -0.67 -1.61; Ga 44: -0.47 -3.40 1.79", "atoms": [{"line": "O 1s of atom 82", "is": "the most changed O within 4 Å", "neighbours_(and_how_many_O_each_metal_has)": "Ga at 1.81 Å (4 O), Zn at 1.86 Å (3 O), Zn at 2.03 Å (4 O)", "from_the_defect_Å": 3.14, "in_the_perfect_film": "Ga at 1.81 Å (4 O), Zn at 1.93 Å (4 O), Zn at 2.00 Å (4 O)", "moved_from_there_Å": 0.06, "initial-state_shift_in_r²SCAN_eV": -0.22, "of_which_the_change_from_the_perfect_film_eV": 0.23, "shift_with_the_hole_eV": {"r²SCAN": -0.23, "LAK": -0.22, "HSE06": -0.26}}, {"line": "In 3d of atom 2", "is": "a metal with a share of the trapped electrons", "neighbours": "O at 2.07, 2.17 and 2.19 Å; nearest metal Ga at 2.66 Å", "from_the_defect_Å": 1.62, "in_the_perfect_film": "O at 2.04, 2.11, 2.11, 2.19 and 2.60 Å; nearest metal Ga at 2.95 Å", "moved_from_there_Å": 0.52, "s_electrons_gained_in_r²SCAN": 0.12, "initial-state_shift_in_r²SCAN_eV": 0.66, "of_which_the_change_from_the_perfect_film_eV": 0.28, "shift_with_the_hole_eV": {"r²SCAN": 0.17, "LAK": 0.18, "HSE06": 0.15}}, {"line": "Ga 2p of atom 42", "is": "a metal with a share of the trapped electrons", "neighbours": "O at 1.83, 1.89 and 1.91 Å; nearest metal In at 2.66 Å", "from_the_defect_Å": 1.68, "in_the_perfect_film": "O at 1.81, 1.82, 1.86 and 1.88 Å; nearest metal Ga at 3.15 Å", "moved_from_there_Å": 0.14, "s_electrons_gained_in_r²SCAN": 0.07, "initial-state_shift_in_r²SCAN_eV": 0.53, "of_which_the_change_from_the_perfect_film_eV": 0.44, "shift_with_the_hole_eV": {"r²SCAN": 0.04, "LAK": 0.02, "HSE06": 0.05}}], "other_atoms_within_4_Å": {"columns": "the atom (and its neighbours), its distance from the defect in Å, its initial-state shift in r²SCAN, and the change in that from the perfect film, in eV", "rows": ["Zn 68 (3 O, was 4 O) 2.24 0.59 0.80", "O 154 (GaZn2, was GaZn3) 2.71 0.40 0.13", "O 133 (InZn2) 2.91 -0.20 0.12", "O 88 (Ga2Zn) 2.96 0.03 0.03", "Zn 69 (4 O) 2.98 0.50 0.05", "O 79 (Ga3) 3.04 0.76 0.03", "O 103 (In2Ga) 3.07 0.31 -0.11", "O 96 (In3Zn) 3.17 0.35 0.08", "O 89 (In2Zn2) 3.33 0.49 0.05", "O 87 (In2Ga) 3.38 0.23 -0.03", "O 155 (InZn3) 3.55 -0.36 0.11", "Ga 37 (4 O) 3.61 -0.41 0.06", "Zn 64 (4 O) 3.81 0.10 0.08", "In 6 (5 O) 3.86 -0.05 -0.01", "Ga 44 (5 O) 3.87 0.46 -0.01"]}, "initial-state_shifts_in_r²SCAN_of_the_cell's_95_O": {"mean_change_from_the_perfect_film_of_the_10_within_4_Å_eV": 0.06, "greatest_eV": {"here": 0.8, "at_the_same_sites_in_the_perfect_film": 0.81}, "number_over_+0.8_eV": {"here": 1, "at_the_same_sites_in_the_perfect_film": 1}}, "mean_seconds_for_one_hole_on_16_vCPUs,_with_the_last_two_starting_from_r²SCAN's_orbitals": {"the start in PBEsol": 244, "r²SCAN": 421, "LAK": 462, "HSE06": 2578}, "run_times": ["r²SCAN ground state, with core levels and field gradients, in VASP, 2 runs (167 to 168 atoms): 541 to 816 s each on 16 vCPUs (AMD EPYC).", "single points with a core hole in r²SCAN, then LAK, then HSE06, in VASP, 3 runs (167 atoms): 3,539 to 3,856 s each on 16 vCPUs (AMD EPYC).", "LAK ground state, with core levels and field gradients, in VASP (167 atoms): 664 s on 16 vCPUs (AMD EPYC).", "HSE06 ground state, with core levels and field gradients, in VASP (167 atoms): 3,284 s on 16 vCPUs (AMD EPYC)."]}